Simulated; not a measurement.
{"formula": "Ba2SrAu3", "space_group": "P-3m1", "property": "relaxed structure and formation energy", "method": {"name": "r²SCAN", "program": "our DFT code", "known_error": "On alloys and other crystals with few anions or none in our tests, it missed measured formation enthalpies by 0.05 eV per atom and volumes by 1.5% on average. Its competing phases and elements may have used any of our builds. Put on one zero, their energies agreed within 0.13 meV per atom in nine of ten, but about one magnetic run in fifty ended in another state."}, "notes": ["A learned potential took the relaxation's first steps, and DFT finished it. No distortion of lower symmetry was looked for, except any that an order of spins or orbitals brings, so the crystal may be unstable against one.", "The values with spin–orbit coupling rest on a further run, with no atom moved. All the others leave it out. In our tests on six compounds, our DFT code and VASP differed by 0.01 eV per atom on average in the coupling's effect on the formation energy.", "The hull is built from a list of measured and predicted phases of these elements, in the same method. Most of those were relaxed by a learned potential and then loosely by DFT, which in a few left the potential's cell as it was.", "In our tests the cohesive energies of 22 transition metals missed by 0.4 eV per atom on average, and a compound carries its elements' errors in proportion.", "The states at the Fermi level are averaged over about 0.1 eV.", "A label such as Ba1 counts that element's sites, in the structure's order.", "The formation energy is relative to bcc Ba, fcc Sr (ferromagnetic in r²SCAN, unlike the real metal; the moments lower that metal by about 8 meV per Sr atom) and fcc Au.", "Our list of phases has no other structure of this formula, so none was compared."], "values": {"formation_energy_eV_per_atom": -0.754, "energy_above_hull_meV_per_atom": 45, "cohesive_energy_eV_per_atom": 3.44, "band_gap_eV": 0.0, "states_at_fermi_level_per_eV_per_atom": 0.72, "unenhanced_sommerfeld_coefficient_mJ_per_K2_per_mol_of_atoms": 1.7, "density_g_per_cm3": 8.67, "volume_Å3_per_atom": 30.42, "magnetic_order": "none", "formation_energy_with_spin_orbit_eV_per_atom": -0.743, "band_gap_with_spin_orbit_eV": 0.0, "states_at_fermi_level_with_spin_orbit_per_eV_per_atom": 0.72, "dimensions_of_bonding": 3, "is_polar": false, "nearest_neighbours_Å": {"Ba–Au": 3.34, "Sr–Au": 3.36}, "neighbours": {"Ba1": "8 Au (6 at 3.43 and 2 at 3.47 Å) and 6 Ba at 3.96 Å", "Ba2": "8 Au (2 at 3.34 and 6 at 3.41 Å) and 6 Sr at 3.91 Å", "Ba3": "8 Au at 3.36 to 3.53 Å, 3 Sr at 3.93 Å and 3 Ba at 3.96 Å", "Sr": "8 Au at 3.36 to 3.40 Å and 6 Ba (3 at 3.91 and 3 at 3.93 Å)", "Au1": "5 Ba (1 at 3.34, 3 at 3.41 and 1 at 3.47 Å) and 3 Sr at 3.40 Å", "Au2": "4 Ba (1 at 3.36 and 3 at 3.41 Å) and 4 Sr (1 at 3.37 and 3 at 3.39 Å)", "Au3": "1 Sr at 3.36 Å and 7 Ba (3 at 3.39, 3 at 3.43 and 1 at 3.53 Å)"}, "shortest_distances_of_other_pairs_Å": {"Au–Au": 3.89}, "lowest_mixture_of_other_formulas": [{"formula": "BaAu", "space_group": "Pnma", "share_of_atoms": 0.667, "formation_energy_eV_per_atom": -0.789, "structure_is_from": "the Materials Project"}, {"formula": "SrAu", "space_group": "P2_1/m", "share_of_atoms": 0.333, "formation_energy_eV_per_atom": -0.822, "structure_is_from": "the Materials Project"}], "energy_above_that_mixture_meV_per_atom": 45}, "structure": {"cell": {"a": 5.562, "c": 13.624}, "sites": [["Ba", "1a", 0, 0, 0], ["Ba", "1b", 0, 0, 0.5], ["Ba", "2d", "1/3", "2/3", 0.1698], ["Sr", "2d", "1/3", "2/3", 0.6636], ["Au", "2c", 0, 0, 0.255], ["Au", "2d", "1/3", "2/3", 0.4165], ["Au", "2d", "1/3", "2/3", 0.9106]], "relaxed_in": "r²SCAN", "before_relaxation": {"source": "a calculated one from the Alexandria database", "space_group": "P-3m1", "cell": {"a": 5.638, "c": 13.73}, "sites": [["Ba", "1a", 0, 0, 0], ["Ba", "1b", 0, 0, 0.5], ["Ba", "2d", "1/3", "2/3", 0.1704], ["Sr", "2d", "1/3", "2/3", 0.6641], ["Au", "2c", 0, 0, 0.2544], ["Au", "2d", "1/3", "2/3", 0.4179], ["Au", "2d", "1/3", "2/3", 0.9105]]}}, "notes_on_the_results": {"notes": ["No lower state came from starting with parallel or opposed spins."]}, "run_times": {"relaxation_and_ground_state": ["The learned potential PET-MAD, first guess at the structure, which DFT may not use (12 atoms): 9 s on 4 vCPUs (AMD EPYC).", "Our DFT code, r²SCAN single point, 3 runs (12 atoms): from 8 s (144 k-points, light settings) to 15 s (243 k-points) on 4 vCPUs (AMD EPYC), summing to 32 s.", "Our DFT code, r²SCAN single point, 8 runs (spin-polarised, light settings): from 6 s (12 atoms, 144 k-points) to 30 s (24 atoms, 72 k-points) on 16 vCPUs, summing to 1.7 min.", "Our DFT code, r²SCAN relaxation (12 atoms, 144 k-points, 4 steps): 8 s on 16 vCPUs (AMD EPYC).", "Our DFT code, r²SCAN single point with band energies (12 atoms, 144 k-points, bands at 69 k-points): 11 s on 16 vCPUs (AMD EPYC).", "Our DFT code, r²SCAN single point with density of states (12 atoms, 81 k-points, 648-point k-mesh for the density of states): 16 s on 16 vCPUs (AMD EPYC).", "Our DFT code, r²SCAN+SOC single point with density of states (12 atoms, 81 k-points, 648-point k-mesh for the density of states): 31 s on 16 vCPUs (AMD EPYC).", "Together these used 47 vCPU-minutes."]}}